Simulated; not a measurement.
{"formula": "Ru3PtAl4", "space_group": "R-3m", "property": "electric field gradients and quadrupole couplings", "method": {"name": "r²SCAN", "program": "dft", "known_error": "These runs use's own PAW data, which differ from the ground state's."}, "notes": ["The gradients are for atoms at rest. Vzz is the tensor's principal value of largest size. A coupling is the size of eQVzz/h, for the isotope's tabulated quadrupole moment Q (Stone, IAEA, INDC(NDS)-0833, 2021). A site's number counts its element's sites in the structure's order.", "Spin–orbit coupling is left out, which can move the gradients at and beside Pt. In our tests it moved some heavy elements' by next to nothing, and Bi's in Bi₂Se₃ by over half.", "We haven't compared a gradient at Pt with measurement, so the known error doesn't cover it."], "caution": "The crystal's structure or ground state is in some doubt; see the notes after the results.", "structure": {"cell": {"a": 4.227, "c": 20.742}, "sites": [["Ru", "3a", 0, 0, 0], ["Ru", "6c", 0, 0, 0.2474], ["Pt", "3b", 0, 0, 0.5], ["Al", "6c", 0, 0, 0.1218], ["Al", "6c", 0, 0, 0.3719]], "relaxed_in": "r²SCAN", "starting_structure": "a guess, made by putting other elements into another crystal's structure, and relaxing or resizing it with learned potentials"}, "values": {"sites": {"Ru1": {"Vzz_1e21_V_per_m2": -0.88, "asymmetry": 0.0, "isotope": "101Ru", "quadrupole_coupling_size_MHz": 9.83, "highest_NQR_line_MHz": 2.95}, "Ru2": {"Vzz_1e21_V_per_m2": -0.09, "asymmetry": 0.0, "isotope": "101Ru", "quadrupole_coupling_size_MHz": 0.973, "highest_NQR_line_MHz": 0.292}, "Pt": {"Vzz_1e21_V_per_m2": 3.64, "asymmetry": 0.0, "Vzz_axis": "along c (towards a neighbouring Al)"}, "Al1": {"Vzz_1e21_V_per_m2": -0.48, "asymmetry": 0.0, "isotope": "27Al", "quadrupole_coupling_size_MHz": 1.69, "highest_NQR_line_MHz": 0.506}, "Al2": {"Vzz_1e21_V_per_m2": 0.63, "asymmetry": 0.0, "isotope": "27Al", "quadrupole_coupling_size_MHz": 2.24, "highest_NQR_line_MHz": 0.673}}}, "ground_state": {"method": "r²SCAN", "program": "dft", "energy_above_hull_meV_per_atom": 0, "magnetic_order": "none"}, "notes_on_the_results": {"notes": ["By Löwdin's projections in the DFT code, Pt's d orbitals hold 8.99 electrons, and dxy + dx²−y² − (dxz + dyz)/2 − dz² is 0.00, with z along the axis of Vzz. These counts move charge from anions to cations, so they compare only between sites with like neighbours, and to about 0.03 electron. A positive imbalance makes Vzz more positive, but uneven p orbitals, which aren't counted, often outweigh it.", "The gradient at Pt is what is left of large parts that cancel.", "At Ru1, Ru2, Al1 and Al2, a coarser mesh of k-points may change the gradient by up to a quarter, or by 0.04 × 10²¹ V/m² where it is small.", "The remaining notes are on the crystal's structure and ground state.", "Learned potentials relaxed some other structures of this formula and put them higher, and DFT didn't calculate them, so one may still be lower."]}, "run_times": {"this_property": ["r²SCAN single point with electric field gradients (8 atoms, 4,000 k-points): 1.7 min on 4 vCPUs (Intel Xeon).", "r²SCAN single point with electric field gradients on a coarser k-mesh as a check (8 atoms, 1,728 k-points): 30 s on 4 vCPUs (Intel Xeon).", "r²SCAN single point (8 atoms, 864 k-points): 17 s on 4 vCPUs (AMD EPYC).", "Together these used 10 vCPU-minutes."]}}